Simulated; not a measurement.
{"formula": "BiSe2", "space_group": "C2/m", "property": "lattice thermal conductivity", "of": {"temperature_K": 300}, "method": {"name": "the phonons' Boltzmann equation with three-phonon, four-phonon and isotope scattering, and wave-like tunnelling between branches, on forces from r²SCAN+rVV10", "program": "The DFT code, phono3py 4.13 and FourPhonon 1.3, with our own scripts for the force constants", "known_error": "In our test of r²SCAN+rVV10 near 300 K on 14 crystals of layers or chains, and none of molecules, it was typically a factor of 1.4 from the measured value, and mostly too high."}, "notes": ["The conductivity is a mean over directions, for the perfect lattice as it is at 0 K, whether or not that survives to this temperature.", "The force constants were fitted to the forces in 244 randomly displaced supercells, with Born charges found by perturbation theory with r²SCAN.", "Across weak bonds the value is the least sure: in three layered crystals, other random supercells moved it by 11 to 24%, and the ratio of the best direction to the worst by up to 37%.", "The strongest bonds set the cubic forces' share, which says little of a loosely held atom.", "The carriers' medians are weighted by the heat that each mode carries, and that of the free path needn't be the product of the other two. These medians follow whichever modes still carry the heat, so more scattering can raise them.", "The carriers' speed along a direction is only its part that way, and the figures that name no direction are of the mean.", "Branches are counted from the lowest at each wavevector.", "The phonons' mesh has 2,142 wavevectors, and a listed mode's share of the heat is that of all its equivalent wavevectors together. The modes nearest Γ also stand for the longer waves that the mesh misses, so their shares, and those of the lowest frequencies, depend on the mesh.", "Tunnelling between branches is in the conductivity, and is left out of the shares of the heat and of the medians.", "An element's sites are numbered in the order in which the structure lists them.", "Wavevectors q are in the reciprocal axes of the conventional cell.", "The vibrations are calculated without spin–orbit coupling, which can shift them with such heavy atoms.", "The remaining notes are on the crystal's structure and ground state.", "A crystal with this formula and space group has been made, but this one began from another, predicted structure, and needn't have the same arrangement of atoms.", "The ground state's two gaps alone don't show whether spin–orbit coupling has inverted the bands.", "Without spin–orbit coupling, the gap in r²SCAN+rVV10 of a compound of Pb, Bi or Po can be far wider than the real one, as it is in PbTe and Bi₂Te₃.", "With spin–orbit coupling a gap in r²SCAN+rVV10 is usually too narrow, unless the bands are inverted, so it needn't be nearer the real one than the gap without."], "caution": "The crystal's structure or ground state is in some doubt; see the notes after the results.", "values": {"conductivity_W_per_m_K": 1.5, "conductivity_by_axis_W_per_m_K": {"a": 1.1, "b": 2.3, "c": 1.3}, "principal_conductivities_W_per_m_K": [1.0, 1.3, 2.3], "isotopically_pure_conductivity_W_per_m_K": 1.6, "conductivity_in_100_nm_grains_W_per_m_K": 1.1, "conductivity_by_axis_within_one_100_nm_grain_W_per_m_K": {"a": 0.79, "b": 1.7, "c": 0.89}, "frequency_below_which_heat_is_carried_in_100_nm_grains_cm-1": {"50%": 34, "90%": 98}, "percent_of_heat_by_the_lowest_three_branches_in_100_nm_grains": 68, "lattice_thermal_diffusivity_mm2_per_s": 1.1, "isochoric_heat_capacity_MJ_per_m3_K": 1.44, "heat_carriers": {"median_free_path_nm": 23, "median_speed_km_per_s": 1.5, "median_lifetime_ps": 14, "percent_of_heat_capacity_that_carries_half_the_heat": 1.2}, "heat_carriers_along_the_best_direction": {"median_speed_km_per_s": 1.2, "median_lifetime_ps": 10, "percent_of_heat_capacity_that_carries_half_the_heat": 1.3}, "heat_carriers_along_the_worst_direction": {"median_speed_km_per_s": 1.1, "median_lifetime_ps": 17, "percent_of_heat_capacity_that_carries_half_the_heat": 0.43}, "frequency_below_which_heat_is_carried_cm-1": {"50%": 26, "90%": 75}, "percent_of_heat_by_frequency_cm-1": {"0 to 20": 36, "20 to 40": 33, "40 to 60": 17, "60 to 80": 5, "80 to 100": 2, "100 to 120": 3, "over 120": 5}, "percent_of_heat_by_branch": {"1": 24, "2": 25, "3": 28, "4": 8, "5": 3, "6": 2, "7 to 18": 11}, "modes_that_carry_the_most_heat": [{"branch": 3, "at": "q = (0, 1/17, 0)", "equivalent_wavevectors": 2, "frequency_cm-1": 15, "speed_km_per_s": 3.1, "lifetime_ps": 90, "percent_of_heat": 2.6}, {"branch": 1, "at": "q = (1/7, 0, −2/63)", "equivalent_wavevectors": 2, "frequency_cm-1": 6, "speed_km_per_s": 2.0, "lifetime_ps": 180, "percent_of_heat": 2.1}, {"branch": 3, "at": "q = (0, 0, 1/9)", "equivalent_wavevectors": 2, "frequency_cm-1": 15, "speed_km_per_s": 2.9, "lifetime_ps": 85, "percent_of_heat": 2.1}, {"branch": 3, "at": "q = (1/7, 1/17, −2/63)", "equivalent_wavevectors": 4, "frequency_cm-1": 17, "speed_km_per_s": 2.8, "lifetime_ps": 47, "percent_of_heat": 1.8}, {"branch": 2, "at": "q = (0, 1/17, 1/9)", "equivalent_wavevectors": 4, "frequency_cm-1": 9, "speed_km_per_s": 1.3, "lifetime_ps": 160, "percent_of_heat": 1.4}, {"branch": 3, "at": "q = (0, 1/17, 1/9)", "equivalent_wavevectors": 4, "frequency_cm-1": 23, "speed_km_per_s": 3.2, "lifetime_ps": 26, "percent_of_heat": 1.3}, {"branch": 3, "at": "q = (1/7, 1/17, −1/7)", "equivalent_wavevectors": 4, "frequency_cm-1": 22, "speed_km_per_s": 3.2, "lifetime_ps": 26, "percent_of_heat": 1.3}, {"branch": 1, "at": "q = (1/7, 1/17, −2/63)", "equivalent_wavevectors": 4, "frequency_cm-1": 11, "speed_km_per_s": 2.0, "lifetime_ps": 64, "percent_of_heat": 1.2}], "heat_capacity_weighted_anharmonic_linewidth_percent_of_frequency": 3.4, "cubic_forces_at_classical_thermal_displacements_percent_of_harmonic": 19, "four_phonon_percent_of_heat_carrying_phonons_scattering": 9, "tunnelling_percent_of_conductivity": 6}, "structure": {"cell": {"a": 10.944, "b": 4.174, "c": 9.276, "beta": 127.7}, "sites": [["Bi", "4i", 0.0419, 0, 0.3251], ["Se", "4i", 0.3126, 0, 0.3795], ["Se", "4i", 0.4181, 0, 0.0426]], "relaxed_in": "r²SCAN+rVV10", "starting_structure": "a calculated one from the Alexandria database"}, "ground_state": {"method": "r²SCAN+rVV10", "program": "dft", "energy_above_hull_meV_per_atom": 41, "magnetic_order": "none"}, "notes_on_the_results": {"notes": ["The direction of the lowest principal value lies 17° from a.", "The conductivity would be 11% higher without four-phonon scattering, and 1% lower in the relaxation-time approximation.", "Our own correction for the longest sound waves, which phono3py's mesh samples poorly, gives 10% of the conductivity.", "The grains' walls are taken to scatter every phonon. The conductivity in grains includes 0.09 W/(m K) of tunnelling, which was calculated again with the walls' scattering added to the modes' widths. The values by axis within one grain include tunnelling.", "Tunnelling isn't calculated again for the mean values without four-phonon scattering and with one isotope of each element, but is held at 0.09 W/(m K).", "By the fitted force constants, the lowest optical mode at Γ is 39 cm⁻¹, moving the atoms mostly along b, with 94% of its kinetic energy on Bi; and the lowest mode of the waves that double the cell, at q = (1, 0, 1/2), is 21 cm⁻¹, moving the atoms mostly along b, with 77% of its kinetic energy on Bi and 23% on Se (13% on Se2). Under 40 cm⁻¹ the fit can be off by tens of cm⁻¹, and can hide a weak instability. A mode can be low because its atoms are heavy, so these shares needn't show which atom is held most loosely.", "A separate calculation of its harmonic spectrum, by frozen waves, found no imaginary mode at its own wavevectors.", "The remaining notes are on the crystal's structure and ground state.", "Another structure of this formula, one from the Materials Project in space group C2/m too but with its atoms arranged differently, lies 26 meV per atom below the crystal."]}, "run_times": {"this_property": ["Drawing of randomly displaced supercells: 2 s on 4 vCPUs (AMD EPYC).", "r²SCAN+rVV10 single point, 246 runs: from 8 s (18 atoms, 24 k-points) to 26 s (30 atoms, 3×3×3 k-mesh) on 16 vCPUs, summing to 62 min.", "r²SCAN+rVV10 single point, 2 runs (18 atoms, 18 k-points): 21 to 23 s each on 4 vCPUs (AMD EPYC).", "r²SCAN DFPT permittivity and Born charges with their ground state (6 atoms, 240 k-points, further k-points of its own for the field's response): 63 s on 16 vCPUs (AMD EPYC).", "phono3py and FourPhonon, phonon Boltzmann transport with three-phonon scattering and randomly sampled four-phonon processes, after a fit of force constants to given forces (6 atoms, 2,142 three-phonon q-points): 7.9 min on 16 vCPUs (AMD EPYC).", "Together these used 19 vCPU-hours."]}}